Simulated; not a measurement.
{"formula": "La3Cu3Sb4", "space_group": "I-43d", "property": "point defect", "of": {"defect": "Cu vacancy"}, "method": {"name": "HSE06 supercell at one k-point, with the atoms held where r²SCAN left them after a search in PBEsol, and corrected for its size", "program": "VASP 6.6.1, with our DFT code for the band gap and the permittivities, and pydefect 0.10.1 for the correction"}, "notes": ["A shallow level's depth isn't the hybrid's own, since the model takes its mass and permittivity from the study in r²SCAN."], "caution": "Some of these results are doubtful; see the notes after them.", "values": {"host_band_gap_eV": 0.54, "stable_charges": [0, -1], "transition_levels": [{"charges": "0/-1", "above_valence_band_eV": 0.02, "below_conduction_band_eV": 0.51, "kind": "shallow acceptor"}]}, "structure": {"cell": {"a": 9.888}, "sites": [["La", "12a", 0.375, 0, 0.25], ["Cu", "12b", 0.875, 0, 0.25], ["Sb", "16c", 0.0779, 0.0779, 0.0779]], "relaxed_in": "r²SCAN", "starting_structure": "a calculated one from the Materials Project"}, "ground_state": {"method": "r²SCAN", "program": "our DFT code", "energy_above_hull_meV_per_atom": 0, "magnetic_order": "none"}, "notes_on_the_results": {"notes": ["Charges from +1 to −1 were calculated, in a supercell of 60 atoms whose images lie 9.9 Å apart. There, at one mean-value k-point, away from Γ, VASP relaxed five defect structures with PBEsol, and then, with r²SCAN, the best at each charge that the defect held. A relaxation stops, often at its first step in the second functional, once it is predicted to gain under 4 meV more in the first or 8 meV in the second, and that gain is counted. One that runs out of steps may have up to 50 meV left. The size correction (after Kumagai and Oba) uses a static permittivity of 25, from our DFT code's perturbation theory with r²SCAN. That functional gives this crystal a direct gap of only 0.43 eV, so the permittivity is a rough one, from a coarse k-mesh that avoids the points of high symmetry.", "VASP then ran HSE06 on two of the defect's structures and on the perfect cell, with the atoms held. Those are the states that were stable in r²SCAN or might become so, and the hybrid hasn't tested any other charge. The valence-band top is the perfect cell's highest level, moved by r²SCAN's step from its k-point to the true top, and the gap of 0.5 eV is HSE06's by our DFT code. These values leave out spin–orbit coupling, which narrows the ground state's gap by 0.10 eV.", "As the Fermi level rises through the gap, the defect's charge goes from 0 to −1. (0/−1) is shallow: no deeper state of its hole was found, and a hydrogen-like model with a calculated band mass of 1 free-electron masses binds it by roughly 0.022 eV. No positive state was found to be stable in the gap.", "Counting from the valence-band top, the study from r²SCAN's energies, in the same gap, has (0/−1) shallow, about 0.022 eV from the valence-band top by a hydrogen-like model.", "At a charge of −1, its 4 nearest Sb (at first 2.74 Å away) move about 0.05 Å outwards, and its 4 nearest La (at first 3.03 Å away) move about 0.15 Å inwards.", "In HSE06 some of the charge is in a band at a charge of 0, so that state is left out.", "Much of the conduction-band bottom lies on La, whose 4f levels r²SCAN misplaces, so the defect's levels are less sure than usual.", "These further numbers aren't settled. A state at a charge of 0 isn't counted, since some of the charge is in a band. If it is counted, then by HSE06's own states, at 0 and −1, (0/−1) lies 0.08 eV above the valence-band top. The energy of so spread a hole depends on the cell. At its one k-point, the perfect crystal's highest filled level lies 0.15 eV below the valence-band top, and the hole gains up to 0.09 eV by exchange with itself.", "The remaining notes are on the crystal's structure and ground state.", "The ground state's band edges weren't searched for again with spin–orbit coupling, so its gap with that may be too wide.", "In r²SCAN, a gap as narrow as this crystal's is often half the real one, or less."], "on_the_method": {"known_error": "This sort of defect wasn't checked systematically, but donors' levels deeper than 0.1 eV were 0.3 eV from measured ones on average, and anion vacancies' 0.5 eV."}}, "run_times": {"this_property": ["Our DFT code, r²SCAN single point (20 atoms, 3×3×3 k-mesh): 12 s on 4 vCPUs (Intel Xeon 6975P-C).", "Our DFT code, HSE06 single point with band energies (20 atoms, 32 k-points, bands at 1 k-point): 5.2 min on 16 vCPUs (Intel Xeon).", "Our DFT code, r²SCAN single point with band energies (20 atoms, 4×4×4 k-mesh, bands at 4 k-points): 39 s on 4 vCPUs (Intel Xeon).", "Our DFT code, r²SCAN DFPT permittivity and Born charges with their ground state (20 atoms, 3×3×3 k-mesh): 15 min on 16 vCPUs (Intel Xeon).", "Our DFT code, r²SCAN DFPT Γ-point phonons with their ground state (20 atoms, 3×3×3 k-mesh): 24 min on 16 vCPUs (AMD EPYC).", "pydefect, finite-size charge corrections, 5 runs: 2 to 3 s each on 4 vCPUs (AMD EPYC), summing to 11 s.", "Its runs, timed or not, include those on the perfect crystal, and the semilocal search for the defect's structures."]}}